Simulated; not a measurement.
{"formula": "MgZnGeO4", "space_group": "P4_122", "property": "orbital make-up of the electronic states", "method": {"name": "r²SCAN, with Löwdin's projections of the states", "program": "our DFT code", "known_error": "In our tests on 61 crystals, our DFT code and VASP agreed within 0.05 eV on a centre and 1 point on a share nine times in ten, but another choice of orbitals often changes a share by 10 to 60% of itself, and typically moves a centre by 0.1 eV, or by 0.3 for an early metal's d and 0.7 for a metal's p."}, "notes": ["Our DFT code projects the states on free atoms' orbitals, made orthogonal by Löwdin's method, and our own script averages over energy, so counts and shares are approximate.", "A shell's centre is the mean energy of the middle 80% of its filled states, over all its element's atoms, and its marks are the means around their 10% and 90% points. Its count includes its share of the bonds, so a formally empty shell has one too.", "What a shell has below the lowest energy that is counted, as in the 2s bands of N, O and F, is left out, so its count can be short.", "In our tests against measurement (in arXiv:1505.05245 and arXiv:2007.11150), r²SCAN put the d states of Zn and Cd 1.6 to 3.2 eV too high.", "Energies are from the valence-band top, and states are counted down to −12 eV, or −17 for Zn 3d and Ge 4s. A shell may have gaps between its marks, so its centre is a mean and needn't be a level. Weight in a distant band can pull a mark far out, and the centre too.", "The shares of the highest filled and the lowest empty state are means over any states that are degenerate with them. Those within 0.3 eV can differ, since a flatter band nearby can outweigh that state.", "The remaining notes are on the crystal's structure and ground state.", "The gap in r²SCAN is typically 20 to 30% too narrow, by our tests."], "caution": "Some of these results are doubtful; see the notes after them.", "structure": {"cell": {"a": 5.895, "c": 8.255}, "sites": [["Mg", "4a", 0, 0.2494, 0], ["Zn", "4c", 0.249, 0.249, 0.375], ["Ge", "4b", 0.5, 0.246, 0], ["O", "8d", 0.0327, 0.2676, 0.7504], ["O", "8d", 0.2679, 0.4812, 0.9809]], "relaxed_in": "r²SCAN", "starting_structure": "a calculated one from the Open Quantum Materials Database"}, "values": {"filled_shells": {"Zn 3d": {"electrons_per_atom": 9.9, "centre_eV": -3.9, "lower_mark_eV": -5.0, "upper_mark_eV": -1.7}, "Ge 4s": {"electrons_per_atom": 0.6, "centre_eV": -7.36, "lower_mark_eV": -8.0, "upper_mark_eV": -4.9}, "Ge 4p": {"electrons_per_atom": 0.9, "centre_eV": -4.37, "lower_mark_eV": -5.7, "upper_mark_eV": -2.3}, "O 2p": {"electrons_per_atom": 5.2, "centre_eV": -2.39, "lower_mark_eV": -5.7, "upper_mark_eV": -0.5}}, "shares_within_0.3_eV_of_the_valence_band_top_percent": {"O 2p": 88, "Zn 3d": 10, "the rest": 2}, "shares_within_0.3_eV_of_the_conduction_band_bottom_percent": {"Ge 4s": 16, "O 2p": 9, "the rest": 74}, "shares_of_the_highest_filled_state_percent": {"O 2p": 88, "Zn 3d": 10, "the rest": 2}, "shares_of_the_lowest_empty_state_percent": {"Ge 4s": 17, "O 2p": 6, "the rest": 78}}, "ground_state": {"method": "r²SCAN", "program": "our DFT code", "energy_above_hull_meV_per_atom": 0, "magnetic_order": "none"}, "notes_on_the_results": {"notes": ["The rest of the states lies in shells that aren't named, such as most elements' outer s, or in no orbital, as between the atoms. At the conduction-band bottom it is so large that the named shells are a poor description. Most metals' empty p shells aren't projected on, so their neighbours' counts and shares take in part of that weight."]}, "run_times": {"this_property": ["Our DFT code, r²SCAN single point with density of states (28 atoms, 75 k-points, 700-point k-mesh for the density of states): 50 s on 16 vCPUs (AMD EPYC)."]}}